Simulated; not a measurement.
{"formula": "Zr2PtSi", "space_group": "Amm2", "property": "optical response and colour of a metal", "method": {"name": "r²SCAN", "program": "dft", "known_error": "In our tests on 21 metals, its reflectance near 633 nm missed the measured one by 4 percentage points in the median, but by 19 to 28 in copper, TiN and AuAl₂, and in an earlier test by 38 in VN."}, "notes": ["The spectrum is that of independent particles, without local fields or spin–orbit coupling. The free electrons' damping isn't calculated, but taken as 0.1 eV. The transitions between bands are smeared by 0.1 eV, and their lifetimes, which would smooth peaks and dips, are left out.", "A reflectance is a flat surface's at normal incidence, and the colour is that of its mirror reflection in daylight. They and ε are means over polarisations. The film is free-standing and has that mean ε, and the sunlight is AM1.5G. The sphere is far smaller than the wavelength, and a value for a range is a mean over photon energy.", "The lowest plasmon is taken as the first energy at which ε₁ rises through zero with an ε₂ under 2, or under 5 if that zero is sharp. The strongest peak of energy loss can lie far higher. Over 8 eV ε₁ often grazes zero, so the plasmon can be many eV wide, and another zero could have counted. Its energy hasn't been tested against measurement."], "structure": {"cell": {"a": 3.88, "b": 3.774, "c": 10.273}, "sites": [["Zr", "2a", 0, 0, 0], ["Zr", "2b", 0.5, 0, 0.2951], ["Pt", "2a", 0, 0, 0.7212], ["Si", "2b", 0.5, 0, 0.5636]], "relaxed_in": "r²SCAN", "starting_structure": "a calculated one from the Alexandria database"}, "values": {"unscreened_plasma_energy_of_free_electrons_eV": 3.94, "least_unscreened_plasma_energy_over_polarisations_eV": 2.87, "polarisation_of_plasmon_and_onset": "along a", "lowest_plasmon_eV": 16.74, "interband_onset_eV": null, "reflectance_percent": {"450 nm": 47, "550 nm": 53, "633 nm": 53, "650 nm": 54}, "permittivity_at_633_nm": {"ε1": 0.93, "ε2": 20}, "interband_ε2": {"0.5 eV": 44, "0.75 eV": 36, "1 eV": 30, "1.25 eV": 27, "1.5 eV": 27, "2 eV": 20, "3 eV": 13, "5 eV": 11}, "colour_CIELAB": {"L*": 77, "a*": -2, "b*": 6, "C*": 6}, "sunlight_absorbed_by_an_opaque_piece_percent": 44, "daylight_through_a_10_nm_film_percent": 24, "width_of_hyperbolic_range_eV": 0.0, "absorption_of_a_small_sphere_in_water_um2_per_um3": {"400 to 700 nm": 16, "700 to 1350 nm": 5.0}, "mean_interband_ε2_from_800_to_2500_nm": 32}, "ground_state": {"method": "r²SCAN", "program": "dft", "energy_above_hull_meV_per_atom": 77, "magnetic_order": "none"}, "notes_on_the_results": {"notes": ["The free electrons' plasma energy is 3.94 eV (4.7 along a, 4.0 along b and 2.9 along c). The plasmon is given for light polarised along a, where the crystal conducts best. That polarisation's ε₁ first rises through zero at 1.48 eV, but with an ε₂ of 19 that is too damped to count as a plasmon. The lowest zero that is sharp, or has little loss, is the plasmon at 16.74 eV.", "Up to 8 eV, the mean ε₂ of the transitions between bands has a local peak of 8.9 at 6.9 eV. For light polarised along a, the ε₂ of the transitions between bands is already over 1 at 0.3 eV, the lowest energy that is looked at, so no onset is given. A clear window, in which it stays under 1 just above the plasmon, is looked for only where the plasmon lies under 5 eV.", "At 633 nm, depending on the polarisation, it reflects 53% along a, 55% along b and 52% along c, a contrast of 2 points by the unrounded values.", "The absorption of a small sphere of it in water has no strong, clear peak between 0.5 and 5 eV, but rises to 44 μm² per μm³ by 5 eV. The sphere's plasmon needs ε₁ near −3.5 and a small ε₂.", "From 2.01 eV to 2.93 eV, ε₁ is negative for one polarisation and positive for another, and that is the widest of several such stretches. But to count as hyperbolic it has to be larger in size than ε₂ in both, and no such range is 0.05 eV wide. Within that stretch it comes nearest at 2.27 eV, where ε is 0.78 + 19i along a, −2.7 + 19i along b and 2.8 + 19i along c."]}, "run_times": {"this_property": ["r²SCAN single point with independent-particle optics (4 atoms, 864 k-points, 432-point k-mesh for the optics, 63 bands, k·p interpolation between the k-points): 45 s on 4 vCPUs (AMD EPYC)."]}}